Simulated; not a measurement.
{"formula": "C14H15FN4O4", "space_group": "P-1", "property": "orbital make-up of the electronic states", "method": {"name": "r²SCAN+rVV10, with Löwdin's projections of the states", "program": "our DFT code", "known_error": "In our tests on 61 crystals, our DFT code and VASP agreed within 0.05 eV on a centre and 1 point on a share nine times in ten, but another choice of orbitals often changes a share by 10 to 60% of itself, and typically moves a centre by 0.1 eV, or by 0.3 for an early metal's d and 0.7 for a metal's p."}, "notes": ["Our DFT code projects the states on free atoms' orbitals, made orthogonal by Löwdin's method, and our own script averages over energy, so counts and shares are approximate.", "A shell's centre is the mean energy of the middle 80% of its filled states, over all its element's atoms, and its marks are the means around their 10% and 90% points. Its count includes its share of the bonds, so a formally empty shell has one too.", "Energies are from the valence-band top, and states are counted down to −12 eV. A shell may have gaps between its marks, so its centre is a mean and needn't be a level. Weight in a distant band can pull a mark far out, and the centre too.", "The shares of the highest filled and the lowest empty state are means over any states that are degenerate with them. Those within 0.3 eV can differ, since a flatter band nearby can outweigh that state.", "The rest of the states lies in shells that aren't named, such as most elements' outer s, or in no orbital, as between the atoms.", "The remaining notes are on the crystal's structure and ground state.", "In a crystal of molecules, the gap in r²SCAN+rVV10 was typically 35 to 45% narrower than by G₀W₀ in our tests."], "caution": "Some of these results are doubtful; see the notes after them.", "structure": {"cell": {"a": 4.981, "b": 9.561, "c": 14.72, "alpha": 76.86, "beta": 88.91, "gamma": 78.09}, "sites": [["C", "2i", 0.0079, 0.1975, 0.4329], ["C", "2i", 0.068, 0.4734, 0.2386], ["C", "2i", 0.082, 0.2539, 0.5138], ["C", "2i", 0.0923, 0.6096, 0.9172], ["C", "2i", 0.1144, 0.0361, 0.328], ["C", "2i", 0.1275, 0.8907, 0.7212], ["C", "2i", 0.1696, 0.3148, 0.1261], ["C", "2i", 0.1849, 0.0825, 0.4053], ["C", "2i", 0.2261, 0.2024, 0.7834], ["C", "2i", 0.2331, 0.7375, 0.6201], ["C", "2i", 0.2506, 0.4979, 0.887], ["C", "2i", 0.304, 0.1209, 0.8843], ["C", "2i", 0.3564, 0.3349, 0.7747], ["C", "2i", 0.4101, 0.8522, 0.1049], ["H", "2i", 0.0065, 0.2326, 0.7682], ["H", "2i", 0.0931, 0.6292, 0.3923], ["H", "2i", 0.1895, 0.9187, 0.7839], ["H", "2i", 0.1653, 0.1688, 0.9327], ["H", "2i", 0.2459, 0.9453, 0.306], ["H", "2i", 0.252, 0.9372, 0.1244], ["H", "2i", 0.3244, 0.1403, 0.7336], ["H", "2i", 0.3059, 0.0039, 0.8973], ["H", "2i", 0.3244, 0.6863, 0.4565], ["H", "2i", 0.375, 0.0291, 0.444], ["H", "2i", 0.3788, 0.6464, 0.6033], ["H", "2i", 0.3633, 0.8403, 0.0355], ["H", "2i", 0.4122, 0.3099, 0.2414], ["H", "2i", 0.4031, 0.3848, 0.7034], ["H", "2i", 0.4451, 0.4379, 0.9202], ["O", "2i", 0.1338, 0.5027, 0.3111], ["O", "2i", 0.3253, 0.2389, 0.5377], ["O", "2i", 0.3291, 0.2153, 0.101], ["O", "2i", 0.4028, 0.7132, 0.1707], ["N", "2i", 0.1293, 0.6782, 0.444], ["N", "2i", 0.1721, 0.4549, 0.8112], ["N", "2i", 0.2288, 0.366, 0.2026], ["N", "2i", 0.2971, 0.7793, 0.6958], ["F", "2i", 0.1722, 0.6518, 0.9918]], "relaxed_in": "r²SCAN+rVV10", "starting_structure": "a measured one from the Crystallography Open Database"}, "values": {"filled_shells": {"C 2p": {"electrons_per_atom": 2.6, "centre_eV": -5.28, "lower_mark_eV": -9.7, "upper_mark_eV": -1.6}, "H 1s": {"electrons_per_atom": 0.7, "centre_eV": -5.85, "lower_mark_eV": -9.8, "upper_mark_eV": -2.3}, "O 2p": {"electrons_per_atom": 4.6, "centre_eV": -3.03, "lower_mark_eV": -6.9, "upper_mark_eV": -0.6}, "N 2p": {"electrons_per_atom": 3.6, "centre_eV": -5.08, "lower_mark_eV": -10.2, "upper_mark_eV": -0.9}, "F 2p": {"electrons_per_atom": 5.2, "centre_eV": -6.02, "lower_mark_eV": -9.3, "upper_mark_eV": -3.4}}, "shares_within_0.3_eV_of_the_valence_band_top_percent": {"C 2p": 42, "O 2p": 24, "N 2p": 22, "F 2p": 9, "H 1s": 2, "the rest": 2}, "shares_within_0.3_eV_of_the_conduction_band_bottom_percent": {"C 2p": 72, "N 2p": 16, "O 2p": 6, "H 1s": 1, "the rest": 5}, "shares_of_the_highest_filled_state_percent": {"C 2p": 44, "N 2p": 24, "O 2p": 22, "F 2p": 7, "H 1s": 2, "the rest": 2}, "shares_of_the_lowest_empty_state_percent": {"C 2p": 72, "N 2p": 17, "O 2p": 6, "the rest": 4}}, "ground_state": {"method": "r²SCAN+rVV10", "program": "our DFT code", "energy_above_hull_meV_per_atom": 231, "magnetic_order": "none"}, "notes_on_the_results": {"notes": ["What a shell has below the lowest energy that is counted, as in the 2s bands of N, O and F, is left out, so its count can be short. That limit may run through a band here, so the marks and centres of N 2p may depend on it.", "The remaining notes are on the crystal's structure and ground state.", "Its volume ends 7% smaller than in the measured structure from which it began. The calculation leaves out thermal and zero-point expansion."]}, "run_times": {"this_property": ["Our DFT code, r²SCAN+rVV10 single point with density of states (76 atoms, 45 k-points, 288-point k-mesh for the density of states): 6.0 min on 16 vCPUs (Intel Xeon)."]}}